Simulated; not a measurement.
{"film": "amorphous InGaZnO₄ of low density (4.75 g/cm³)", "defect": "one added H", "method": "Plane-wave PAW DFT in VASP 6.6.1, with the potentials In_d, Ga_d_GW, Zn, O and H, at 450 eV, in a periodic amorphous cell of about 72 metal atoms, made self-consistent at the one k-point (¼, ¼, ¼). Each run begins with a rough one in PBEsol, which in a charged cell gives a BRMIX warning, as it starts from neutral atoms. Every run is a single point at a structure that r²SCAN relaxed in our DFT code, in a cell that a learned potential had quenched. A defect's structure is a minimum from a search about one site. It needn't be the lowest there, nor its charge the stable one. The cell has one defect for about 100 O, and a uniform background cancels any charge. Its O are matched to the perfect film's by the least movement, which also names any vacant site, and a distance from the defect is from the nearest of that site and its H. The O K edge is the absorption of X-rays by one O's 1s electron, in the dipole approximation, as the mean of three polarisations. The cell is made self-consistent, without spin, with a whole 1s electron or half of one taken from that O and from the cell, in the meta-GGA r²SCAN or LAK. With that density held, the empty levels are found at four special k-points. A line's energy is its level, plus the cost in total energy of the whole hole in the same functional, plus one constant for each method, which puts crystalline ZnO's highest peak at 537.6 eV, the median of seven published spectra, which span 1.1 eV. Lines are Gaussians, 1 eV wide at half height, and there are no vibrations or excitations of a second electron. Everything is for 528 to 548 eV. The edge is where the cross-section first reaches 0.25 Mb, the mean energy is weighted by it, and a peak is a maximum that stands out by 3% of the highest. An initial-state shift is the depth of r²SCAN's 1s level with no hole, less the mean in the perfect cell. For that, the levels of the half of the atoms that lie furthest from the defect are aligned with the perfect cell's. The O is the hydroxyl's, or at a vacancy the one within 4 Å whose level the vacancy changes most, up or down. It's compared with the O at the same site of the perfect film. A film's spectrum would be the mean over all its O. The initial-state shifts aren't corrected for the charged defect's periodic images or background. In, Ga and Zn count as bonded to O within 2.65, 2.35 and 2.5 Å, and to H within 2.45, 2.2 and 2.25, and H to O within 1.3.", "film's_making": "The film is modelled by 8 cubic, periodic and stoichiometric cells of 168 atoms, with no surface and no hydrogen of their own. A learned potential cooled each from a melt, at 10 K/ps from 1,900 to 700 K, in a swollen box that it then released, which left it less dense, with wider voids. r²SCAN relaxed the cells to zero pressure, though a cube keeps a shear stress of about 1 GPa, and aged them: it put a vacancy (neutral, and +2) or a proton at each O, or a hydride beside each metal atom, relaxed, undid that and relaxed again, and kept any form that was over 0.04 eV lower with no O–O or metal–metal bond. A wider search can still find lower ones. A sputtered or ALD film isn't made so, and its structure may differ.", "known_errors": "At three sites in r²SCAN with a whole hole, a 3×3×3 mesh in place of the four k-points changed the cross-section by 1% on average, and moved the edge and peaks by at most 0.1 eV, though a faint peak can come or go. No larger cell was tried, and no second code has repeated a spectrum.", "lab_check": "Six measured peaks of crystalline β-Ga₂O₃, In₂O₃ and Mg(OH)₂ were compared with our nearest ones. On the scale that we had fixed beforehand, from the highest peaks of ZnO and MgO, r²SCAN's with a whole hole were 1.0 eV off on average, or 30% of the peaks' spacing, which misses our bar of 15%. That matched different peaks of MgO, so after seeing the spectra we set the scale here on ZnO alone. On it the miss is 0.5 eV (15%) with a whole hole in either functional, which is no fresh test. Half a hole does as well on the oxides, but gives no separate first peak in the hydroxide. The heights weren't checked, and we found no measured spectrum of a film like these or of a defect.", "series": "O K edges: added H atoms in amorphous InGaZnO₄ of low density (4.75 g/cm³)", "cell": {"name": "cell 7, site 149, from a later search", "atoms_with_no_defect": "In24 Ga24 Zn24 O96", "side_Å": 13.74, "film's_density_g/cm³": 4.75}, "charge": "+1", "hydrogen_is": "a hydroxyl", "atoms_within_4_Å_of_the_defect_or_described_below,_by_their_numbers_in_this_cell,_xyz_in_Å": "H 168: 0.00 0.00 0.00; O 153: 0.09 -0.73 -0.63; O 111: 1.09 -0.79 1.89; Ga 29: 1.26 -2.00 0.48; Zn 70: 1.46 -0.01 -2.13; O 88: -0.56 2.61 0.44; O 149: -2.63 0.59 -0.34; In 15: -1.99 -0.85 -1.67; O 113: 1.92 1.62 -1.32; Ga 28: -2.12 2.32 -0.52; Zn 53: 0.89 3.09 -0.63; Zn 57: -3.01 0.04 1.43; O 83: 0.05 -3.12 1.54; O 133: 3.20 -1.60 0.20; O 109: 0.58 -1.07 -3.42; In 6: -0.30 -1.67 3.22; O 128: -2.35 -2.67 -0.78; O 150: 1.54 -3.20 -0.91; In 21: 1.78 0.63 3.16; O 161: -2.32 -1.55 2.43; Zn 69: -1.91 -3.02 1.07; O 156: -1.94 0.40 -3.27; O 121: -2.54 1.52 2.57; O 75: -0.11 0.36 3.97", "about_this_form": ["The film doesn't go back once this defect is undone, so its changes include a lasting rearrangement."], "O": "atom 153", "is": "a hydroxyl's O", "neighbours_(and_how_many_O_each_metal_has)": "Ga at 2.05 Å (5 O), Zn at 2.15 Å (4 O), In at 2.33 Å (5 O); H at 0.972 Å", "from_the_defect_Å": 0.97, "in_the_perfect_film": "Zn at 1.99 Å (4 O), In at 2.03 Å (5 O), In at 2.08 Å (5 O)", "moved_from_there_Å": 4.15, "initial-state_shift_in_r²SCAN_eV": 0.93, "of_which_the_change_from_the_perfect_film_eV": 1.58, "absorption_in_the_perfect_film": {"cross-section_in_Mb_at_every_0.5_eV_from_528_eV": {"r²SCAN, whole hole": "0.00 0.00 0.00 0.00 0.03 0.10 0.21 0.34 0.50 0.69 0.86 0.87 0.82 0.81 0.84 0.83 0.79 0.76 0.75 0.63 0.54 0.56 0.56 0.48 0.42 0.38 0.32 0.27 0.29 0.31 0.32 0.34 0.36 0.37 0.34 0.32 0.36 0.40 0.42 0.44 0.48", "r²SCAN, half a hole": "0.00 0.00 0.00 0.01 0.04 0.11 0.20 0.32 0.43 0.60 0.81 0.91 0.87 0.85 0.90 0.96 0.96 0.99 0.95 0.85 0.79 0.79 0.76 0.63 0.55 0.48 0.39 0.37 0.36 0.36 0.39 0.42 0.43 0.39 0.35 0.37 0.40 0.42 0.44 0.47 0.51", "LAK, whole hole": "0.00 0.00 0.00 0.01 0.04 0.12 0.24 0.37 0.53 0.74 0.90 0.91 0.84 0.80 0.82 0.80 0.74 0.71 0.67 0.55 0.50 0.54 0.51 0.44 0.40 0.37 0.30 0.28 0.29 0.29 0.30 0.34 0.36 0.35 0.32 0.33 0.37 0.39 0.41 0.43 0.47"}, "peaks_in_eV_(and_Mb)": {"r²SCAN, whole hole": "533.3 (0.88), 535.2 (0.84), 538.7 (0.57), 544.4 (0.37)", "r²SCAN, half a hole": "533.5 (0.91), 536.6 (0.99), 543.8 (0.43)", "LAK, whole hole": "533.2 (0.93), 538.6 (0.54), 544.1 (0.36)"}, "edge_eV": {"r²SCAN, whole hole": 531.14, "r²SCAN, half a hole": 531.22, "LAK, whole hole": 531.05}, "mean_energy_eV": {"r²SCAN, whole hole": 538.18, "r²SCAN, half a hole": 538.35, "LAK, whole hole": 538.08}}, "absorption_with_the_defect": {"cross-section_in_Mb_at_every_0.5_eV_from_528_eV": {"r²SCAN, whole hole": "0.00 0.00 0.00 0.00 0.00 0.00 0.00 0.00 0.01 0.04 0.12 0.25 0.39 0.65 1.00 1.28 1.66 1.76 1.25 0.86 0.76 0.80 0.88 0.83 0.67 0.53 0.47 0.47 0.44 0.41 0.41 0.42 0.43 0.44 0.39 0.36 0.35 0.35 0.34 0.33 0.33", "r²SCAN, half a hole": "0.00 0.00 0.00 0.00 0.00 0.00 0.00 0.00 0.02 0.07 0.15 0.23 0.30 0.38 0.44 0.55 0.81 1.26 1.58 1.40 1.14 1.19 1.30 1.21 1.00 0.80 0.71 0.64 0.55 0.52 0.52 0.54 0.57 0.55 0.48 0.44 0.42 0.41 0.40 0.39 0.38", "LAK, whole hole": "0.00 0.00 0.00 0.00 0.00 0.00 0.00 0.00 0.01 0.05 0.13 0.26 0.44 0.79 1.17 1.35 1.52 1.49 1.15 0.84 0.72 0.75 0.83 0.81 0.67 0.54 0.47 0.46 0.43 0.42 0.42 0.42 0.42 0.41 0.39 0.36 0.33 0.32 0.33 0.33 0.33"}, "peaks_in_eV_(and_Mb)": {"r²SCAN, whole hole": "536.3 (1.80), 539.1 (0.89)", "r²SCAN, half a hole": "537.0 (1.59), 539.0 (1.31), 544.1 (0.58)", "LAK, whole hole": "536.2 (1.55), 539.2 (0.84)"}, "edge_eV": {"r²SCAN, whole hole": 533.5, "r²SCAN, half a hole": 533.61, "LAK, whole hole": 533.47}, "mean_energy_eV": {"r²SCAN, whole hole": 539.09, "r²SCAN, half a hole": 539.83, "LAK, whole hole": 539.02}}, "change_from_the_perfect_film_eV": {"edge": {"r²SCAN, whole hole": 2.37, "r²SCAN, half a hole": 2.39, "LAK, whole hole": 2.42}, "mean energy": {"r²SCAN, whole hole": 0.91, "r²SCAN, half a hole": 1.47, "LAK, whole hole": 0.94}}, "run_times": ["r²SCAN ground state, with core levels and field gradients, in VASP, 2 runs (168 to 169 atoms): 931 to 1,108 s each on 16 vCPUs (AMD EPYC).", "r²SCAN single point with a core hole, and its absorption at that density, in VASP, 2 runs (168 to 169 atoms): 2,686 to 3,049 s each on 16 vCPUs (AMD EPYC).", "r²SCAN single point with half a core hole, and its absorption at that density, in VASP, 2 runs (168 to 169 atoms): 2,732 to 2,819 s each on 16 vCPUs (AMD EPYC).", "LAK single point with a core hole, and its absorption at that density, in VASP, 2 runs (168 to 169 atoms): 2,936 to 3,400 s each on 16 vCPUs (AMD EPYC).", "LAK ground state, with core levels and field gradients, in VASP, 2 runs (168 to 169 atoms): 661 to 1,372 s each on 16 vCPUs (AMD EPYC)."]}